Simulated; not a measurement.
{"formula": "KNdS2", "space_group": "R-3m", "property": "point defect", "of": {"defect": "interstitial Nd"}, "method": {"name": "HSE06 supercell at one k-point, with the atoms held where r²SCAN+rVV10 left them after a search in PBEsol, and corrected for its size, with the 4f electrons of Nd held in the core, as many as Nd³⁺ has", "program": "VASP 6.6.1, with our DFT code for the band gap and the permittivities, and pydefect 0.10.1 for the correction", "known_error": "This sort of defect wasn't checked systematically, but donors' levels deeper than 0.1 eV were 0.3 eV from measured ones on average, and anion vacancies' 0.5 eV; any level at which the 4f shell of Nd gains or loses an electron is missing, and so is any charge that needs one."}, "notes": ["Charges from +3 to −3 were calculated, in a supercell of 48 atoms whose images lie 11.3 Å apart. There, at one mean-value k-point, away from Γ, VASP relaxed 17 defect structures with PBEsol, and then, with r²SCAN+rVV10, the best at each charge that the defect held. A relaxation stops, often at its first step in the second functional, once it is predicted to gain under 4 meV more in the first or 8 meV in the second, and that gain is counted. One that runs out of steps may have up to 50 meV left. The size correction (after Kumagai and Oba) uses a static permittivity of 7.2 to 14.5 by axis.", "Each charge's spin was chosen at a k-point that splits degenerate levels, and in PBEsol unless another came close there, so a higher one may be the true one. Only its likeliest places were calculated, so a lower one may have been missed. Only the nearest neighbours are listed, so longer bonds may be left out.", "The remaining notes are on the crystal's structure and ground state.", "Nd is calculated as trivalent, with its 4f electrons held in the core, so their moment and levels are left out. Its PAW file is pslibrary's, regenerated with an added f projector that was set by agreement with VASP.", "The gap in r²SCAN+rVV10 is usually too narrow, but the 4f levels that are left out, above all Pr's and Tb's, can really lie inside a wide gap, and make the real one narrower still."], "caution": "Some of these results are doubtful; see the notes after them.", "values": {"host_band_gap_eV": 3.13, "stable_charges": null, "transition_levels": [{"charges": "+3/+2", "above_valence_band_eV": 2.12, "below_conduction_band_eV": 1.0}, {"charges": "+2/+1", "above_valence_band_eV": null, "below_conduction_band_eV": null}, {"charges": "+1/0", "above_valence_band_eV": null, "below_conduction_band_eV": null}]}, "structure": {"cell": {"a": 4.17, "c": 21.857}, "sites": [["K", "3a", 0, 0, 0], ["Nd", "3b", 0, 0, 0.5], ["S", "6c", 0, 0, 0.237]], "relaxed_in": "r²SCAN+rVV10", "starting_structure": "a measured one from the Crystallography Open Database"}, "ground_state": {"method": "r²SCAN+rVV10", "program": "our DFT code", "energy_above_hull_meV_per_atom": 0, "magnetic_order_without_4f_moments": "none"}, "notes_on_the_results": {"notes": ["VASP then ran HSE06 on three of the defect's structures and on the perfect cell, with the atoms held. Those are the states that were stable in r²SCAN or might become so, and the hybrid hasn't tested any other charge. The valence-band top is the perfect cell's highest level, moved by r²SCAN's step from its k-point to the true top, and the gap of 3.1 eV is HSE06's by our DFT code. The 4f electrons of Nd are held in the core, so any band edge, level or trapping that they would bring is left out.", "As the Fermi level rises through the gap, the defect's charge seems to go from +3 to +2, then +1, then 0. (+3/+2) lies 2.12 eV above the valence-band top and 1.00 eV below the conduction-band bottom. (+2/+1) isn't settled: at a charge of +1, a further electron may well be held like the one before it, but this method can't show by how much. (+1/0) isn't settled: at a charge of +1, a further electron may well be held like the one before it, but this method can't show by how much. It isn't known whether the defect can turn negative.", "Counting from the valence-band top, the study from r²SCAN+rVV10's energies, in the same gap, has (+3/+2) at 1.95 eV; (+2/+1) not settled; (+1/0) not settled. That study's energy at a charge of +2 isn't plain r²SCAN's, whose self-interaction tends to spread a carrier. The trapped electron's energy is taken from its orbital, as calculated in the same structure without that carrier. Not all of that study's levels are settled.", "At a charge of +3, it has 4 S at 2.67 to 2.70 Å and 3 K at 3.16 Å. At a charge of +2, with one unpaired electron and 65% of the atoms' spin on two Nd, it has 4 S at 2.67 to 2.74 Å and 3 K at 3.15 Å.", "With self-interaction taken out, the study in r²SCAN traps an electron 1.18 eV from the conduction-band bottom, at a charge of +2. Methods can differ by half an eV or more on such a carrier, even on one structure.", "HSE06 often makes so wide a gap too narrow, by a few tenths of an eV or, in the widest, by over 2 eV, so levels may lie further from one edge or both than is given, and one just inside the true gap may be missed.", "The remaining notes are on the crystal's structure and ground state.", "Learned potentials relaxed some other structures of this formula and put them higher, and DFT didn't calculate them, so one may still be lower."]}, "run_times": {"this_property": ["Our DFT code, r²SCAN single point, 2 runs (4 atoms): 9 s (108 k-points) and 13 s (392 k-points) on 4 vCPUs (Intel Xeon).", "Our DFT code, r²SCAN single point with band energies, 3 runs (4 atoms): from 6 s (108 k-points, bands at 8 k-points) to 12 s (196 k-points, bands at 4 k-points) on 4 vCPUs (Intel Xeon), summing to 28 s.", "Our DFT code, HSE06 single point (4 atoms, 108 k-points): 22 s on 16 vCPUs (Intel Xeon).", "Our DFT code, r²SCAN DFPT Γ-point phonons, permittivity and Born charges with their ground state (4 atoms, 108 k-points, 144-point k-mesh for the field's response in a reduced basis, 400-point k-mesh for the sum of the electric susceptibility): 4.4 min on 4 vCPUs (Intel Xeon).", "pydefect, finite-size charge corrections, 30 runs: 2 to 4 s each on 4 vCPUs, summing to 79 s.", "Its runs, timed or not, include those on the perfect crystal, and the semilocal search for the defect's structures."]}}